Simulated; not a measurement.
{"formula": "Cs3NaBe2Cl8", "space_group": "P-3m1", "property": "relaxed structure and formation energy", "method": {"name": "r²SCAN+rVV10", "program": "dft"}, "notes": ["A learned potential took the relaxation's first steps, and DFT finished it. No distortion of lower symmetry was looked for, except any that an order of spins or orbitals brings, so the crystal may be unstable against one.", "The hull is built from a list of measured and predicted phases of these elements, in the same method. Most of those were relaxed by a learned potential and then loosely by DFT, which in a few left the potential's cell as it was.", "A label such as Cs1 counts that element's sites, in the structure's order.", "The formation energy is relative to bcc Cs, bcc Na, hcp Be and Cl₂ molecules.", "Our list of phases has no other structure of this formula, so none was compared.", "The gap of a halide in r²SCAN+rVV10 is typically 25 to 35% too narrow, by our tests."], "values": {"formation_energy_eV_per_atom": -2.12, "energy_above_hull_meV_per_atom": 11, "cohesive_energy_eV_per_atom": 3.67, "band_gap_eV": 6.17, "gap_is_direct": false, "least_direct_gap_eV": 6.25, "density_g_per_cm3": 3.05, "volume_Å3_per_atom": 28.16, "magnetic_order": "none", "dimensions_of_bonding": 3, "is_polar": false, "nearest_neighbours_Å": {"Be–Cl": 1.97, "Na–Cl": 2.74, "Cs–Cl": 3.36}, "neighbours": {"Cs1": "12 Cl (6 at 3.61 and 6 at 4.07 Å)", "Cs2": "10 Cl (1 at 3.36, 6 at 3.53 and 3 at 3.65 Å)", "Na": "6 Cl at 2.74 Å [NaCl₆ octahedron, angles 86 to 94°]", "Be": "4 Cl (1 at 1.97 and 3 at 2.06 Å) [BeCl₄ tetrahedron]", "Cl1": "1 Be at 1.97 Å and 4 Cs (1 at 3.36 and 3 at 4.07 Å)", "Cl2": "1 Be at 2.06 Å, 1 Na at 2.74 Å and 4 Cs (2 at 3.53, 1 at 3.61 and 1 at 3.65 Å)"}, "shortest_distances_of_other_pairs_Å": {"Cs–Be": 3.87}, "lowest_mixture_of_other_formulas": [{"formula": "Cs2BeCl4", "space_group": "Pnma", "share_of_atoms": 0.75, "formation_energy_eV_per_atom": -2.184, "structure_is_from": "the Materials Project"}, {"formula": "Na2BeCl4", "space_group": "Pnma", "share_of_atoms": 0.25, "formation_energy_eV_per_atom": -1.972, "structure_is_from": "the Materials Project"}], "energy_above_that_mixture_meV_per_atom": 11}, "structure": {"cell": {"a": 7.037, "c": 9.193}, "sites": [["Cs", "1a", 0, 0, 0], ["Cs", "2d", "1/3", "2/3", 0.347], ["Na", "1b", 0, 0, 0.5], ["Be", "2d", "1/3", "2/3", 0.7677], ["Cl", "2d", "1/3", "2/3", 0.9818], ["Cl", "6i", 0.1767, 0.8233, 0.6851]], "relaxed_in": "r²SCAN+rVV10", "before_relaxation": {"source": "a calculated one, made by putting other elements into a structure from the Materials Project or the Crystallography Open Database and relaxing it with the learned potential PET-OMat", "space_group": "P-3m1", "cell": {"a": 7.243, "c": 9.456}, "sites": [["Cs", "1a", 0, 0, 0], ["Cs", "2d", "1/3", "2/3", 0.3354], ["Na", "1b", 0, 0, 0.5], ["Be", "2d", "1/3", "2/3", 0.7607], ["Cl", "2d", "1/3", "2/3", 0.9699], ["Cl", "6i", 0.1798, 0.8202, 0.6816]]}}, "notes_on_the_results": {"notes": ["Through its 6 Cl, Na shares corners with 6 Be. Through its 4 Cl, Be shares corners with 3 Na. That count leaves out Cs.", "No moments survive from a start with parallel spins.", "The band gap is indirect, from K to Γ. The least direct gap lies at Γ."], "on_the_method": {"known_error": "On compounds with a large volume per atom in our tests, it missed measured formation enthalpies by 0.06 eV per atom and volumes by 1.7% on average. Its competing phases and elements may have used any of our builds. Put on one zero, their energies agreed within 0.13 meV per atom in nine of ten, but about one magnetic run in fifty ended in another state."}}, "run_times": {"relaxation_and_ground_state": ["The learned potential PET-MAD, first guess at the structure, which DFT may not use (14 atoms): 9 s on 4 vCPUs (Intel Xeon).", "r²SCAN+rVV10 single point, 2 runs (14 atoms): 20 s (36 k-points, spin-polarised) and 29 s (108 k-points) on 4 vCPUs (Intel Xeon).", "r²SCAN+rVV10 relaxation (14 atoms, 36 k-points, 6 steps): 11 s on 16 vCPUs (Intel Xeon).", "r²SCAN+rVV10 single point with band energies (14 atoms, 36 k-points, bands at 25 k-points): 8 s on 16 vCPUs (Intel Xeon).", "r²SCAN+rVV10 single point with band energies (14 atoms, 36 k-points, bands at 6 k-points): 8 s on 4 vCPUs (Intel Xeon).", "Together these used 9.5 vCPU-minutes."]}}